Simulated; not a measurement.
{"formula": "Rh3Zn5", "space_group": "Cmmm", "property": "Bader charges", "method": {"name": "r²SCAN, with Bader's analysis of the density", "program": "our DFT code", "known_error": "In our tests on over 100 crystals, our DFT code's and VASP's mean charges of an element differed by 0.01 e in the median, and by about 0.3 e at most, in perchlorates, where our DFT code's match a calculation with all the electrons."}, "notes": ["Sites are numbered by element in the order of the structure's list, and are given only where an element's atoms differ by 0.05 e or more.", "A Bader charge is not an oxidation state: in a salt it's usually smaller, and in an alloy it also counts how the atoms share the space.", "Our own script averages the atoms' charges, and gives any maximum of the density on a bond between two like atoms of a non-metal or metalloid to those atoms.", "Electrons between the atoms, as in an electride, count as an atom's unless the density has a maximum there."], "structure": {"cell": {"a": 6.336, "b": 8.146, "c": 4.15}, "sites": [["Rh", "2a", 0, 0, 0], ["Rh", "4j", 0, 0.2715, 0.5], ["Zn", "2b", 0.5, 0, 0], ["Zn", "4e", 0.25, 0.25, 0], ["Zn", "4h", 0.2249, 0, 0.5]], "relaxed_in": "r²SCAN", "starting_structure": "a calculated one from the Alexandria database"}, "values": {"mean_charges_e": {"Rh": -0.59, "Zn": 0.35}, "charges_of_unlike_sites_e": {"Zn1": 0.27, "Zn2": 0.37, "Zn3": 0.39}, "mean_basin_volumes_Å3": {"Rh": 16.8, "Zn": 11.3}}, "ground_state": {"method": "r²SCAN", "program": "our DFT code", "energy_above_hull_meV_per_atom": 3, "magnetic_order": "none"}, "run_times": {"this_property": ["Our DFT code, r²SCAN single point with Bader charges (8 atoms, 768 k-points): 33 s on 4 vCPUs (AMD EPYC)."]}}